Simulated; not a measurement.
{"formula": "NdZn", "space_group": "Pm-3m", "property": "plasma frequency and Fermi velocity", "method": {"name": "r²SCAN", "program": "Our DFT code and BoltzTraP2 26.3.1", "known_error": "In our tests on 28 metals, its plasma frequencies missed the measured ones by 13% in the median and were mostly too high, most of all in the magnets Fe and FeSn, at 1.7 and 2.6 times the measured."}, "notes": ["BoltzTraP2 interpolated the bands from 168 irreducible k-points. The sums over the Fermi surface are at 300 K, without spin–orbit coupling. The plasma frequency is Drude's, unscreened. All electrons are taken to have one mean free path λ, which isn't calculated. Correlations that make electrons heavier are left out.", "The remaining notes are on the crystal's structure and ground state.", "Nd is calculated as trivalent, with its 4f electrons held in the core, so their moment and levels are left out. Its PAW file is pslibrary's, regenerated with an added f projector that was set by agreement with VASP."], "values": {"plasma_frequency_eV": 4.32, "rms_fermi_velocity_1e5_m_per_s": 4.04, "resistivity_times_mean_free_path_1e-16_ohm_m2": 12.9}, "structure": {"cell": {"a": 3.669}, "sites": [["Nd", "1a", 0, 0, 0], ["Zn", "1b", 0.5, 0.5, 0.5]], "relaxed_in": "r²SCAN", "starting_structure": "a measured one from the Crystallography Open Database"}, "ground_state": {"method": "r²SCAN", "program": "our DFT code", "energy_above_hull_meV_per_atom": 0, "magnetic_order_without_4f_moments": "none"}, "notes_on_the_results": {"notes": ["On their own k-mesh, these sums have 1.08 states per eV and atom at the Fermi level."]}, "run_times": {"this_property": ["Our DFT code, r²SCAN single point with band energies, 3 runs (2 atoms, 864 k-points): from 5 s (bands at 168 k-points) to 6 s (bands at 70 k-points) on 4 vCPUs (AMD EPYC), summing to 16 s.", "BoltzTraP2, band interpolation and Boltzmann transport, 2 runs (2 atoms, 3 bands): 8 s (168 irreducible k-points) and 9 s (70 irreducible k-points) on 4 vCPUs (Intel Xeon).", "Together these used 2.2 vCPU-minutes."]}}